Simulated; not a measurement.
{"formula": "LiNiAsO4", "space_group": "Pnma", "property": "magnetic ordering temperature, exchange couplings and magnons", "method": {"name": "r²SCAN+U (U = 2.4 eV on Ni) fit to collinear orders' energies, with a classical Monte Carlo", "program": "The DFT code and UppASD 6.0.2", "known_error": "On oxides and fluorides with a U it was mostly too low, and came within a quarter of the measured ordering temperature for 7 of 9 in our first test but only 1 of 11 in a second, where it gave 0.1 to 2 times the measured one, and it was far too high for a ferromagnetic iodide."}, "notes": ["The couplings are from the energies of collinear orders, with the relaxed crystal held. 15 runs were made, in cells of up to 56 atoms. The k-meshes have 16 to 36 points.", "The magnons are from linear spin-wave theory without anisotropy.", "The Curie–Weiss temperature is much rougher than an ordering temperature, and can have the wrong sign where couplings compete.", "A coupling's neighbours are the number of such pairs that an atom of its first site has, on average.", "With the same couplings, quantum spins S would have mean-field and Curie–Weiss temperatures (S + 1)/S times as large as these classical ones.", "With a U the couplings and magnons may still be too strong. Classical spins order too low, which can hide that in the temperature.", "The remaining notes are on the crystal's structure and ground state.", "In our tests on oxides of divalent Mn or Ni, the gap in r²SCAN with a U was mostly too narrow, by up to 1.8 eV.", "r²SCAN+U can choose the wrong magnetic order, or give one to a crystal that really has none."], "structure": {"cell": {"a": 10.294, "b": 5.909, "c": 4.861}, "sites": [["Li", "4a", 0, 0, 0], ["Ni", "4c", 0.2283, 0.25, 0.4926], ["As", "4c", 0.4065, 0.25, 0.9336], ["O", "4c", 0.0574, 0.25, 0.7058], ["O", "4c", 0.4043, 0.25, 0.2781], ["O", "8d", 0.1691, 0.5284, 0.273]], "relaxed_in": "r²SCAN+U (U = 2.4 eV on Ni)", "starting_structure": "a calculated one from the Materials Project"}, "values": {"neel_temperature_K": 32, "mean_field_temperature_K": 48, "curie_weiss_temperature_K": -60, "model_keeps_the_order": true, "magnon_bandwidth_meV": 15, "fastest_magnon_speed_km_per_s": 5.3, "slowest_magnon_speed_km_per_s": 3.5, "mean_spins_with_what_they_induce_μB": {"Ni": 2.0}, "chief_couplings": [{"pair": "Ni–Ni", "distance_Å": 3.85, "neighbours": 4, "spins": "opposed", "J_meV": -2.67}, {"pair": "Ni–Ni", "distance_Å": 4.86, "neighbours": 2, "spins": "parallel", "J_meV": 0.05}, {"pair": "Ni–Ni", "distance_Å": 5.55, "neighbours": 2, "spins": "opposed", "J_meV": -1.53}, {"pair": "Ni–Ni", "distance_Å": 5.66, "neighbours": 2, "spins": "parallel", "J_meV": 0.17}, {"pair": "Ni–Ni", "distance_Å": 5.72, "neighbours": 2, "spins": "parallel", "J_meV": 0.17}, {"pair": "Ni–Ni", "distance_Å": 5.91, "neighbours": 2, "spins": "parallel", "J_meV": -1.18}, {"pair": "Ni–Ni", "distance_Å": 6.33, "neighbours": 2, "spins": "opposed", "J_meV": -0.07}]}, "ground_state": {"method": "r²SCAN+U", "program": "dft", "energy_above_hull_meV_per_atom": 5, "magnetic_order": "antiferromagnetic"}, "notes_on_the_results": {"notes": ["They are fitted to E = −Σ J e·e over pairs of unit vectors, so a positive J favours parallel spins. There are 7 couplings, out to 6.3 Å, which take in those of longer bonds. The fit misses the energies by 0.03 meV per spin, where those energies span 14 meV per spin.", "All of one atom's couplings add up to: Ni +12.3 meV. In such a sum each counts as positive where it favours this order. In the model, parallel spins lie 14 meV per spin above this order, with the structure held.", "In the model this order is stable against every small turn, so no spiral, canting or other order lies lower."]}, "run_times": {"this_property": ["r²SCAN+U single point, 3 runs (28 atoms, 36 k-points, spin-polarised): 28 to 49 s each on 4 vCPUs (AMD EPYC), summing to 2.1 min.", "r²SCAN+U single point, 12 runs (spin-polarised): from 11 s (28 atoms, 36 k-points) to 26 s (56 atoms, 16 k-points) on 16 vCPUs (AMD EPYC), summing to 3.9 min.", "UppASD, classical Heisenberg Monte Carlo temperature scan with the model's ground state and spin waves (4 spins and 32 couplings per cell, supercells of some thousands of spins): 22 s on 16 vCPUs (AMD EPYC).", "Together these used 76 vCPU-minutes."]}}